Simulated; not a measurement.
{"material": "bilayer Li₂TeO₃", "family": "bilayers of layered halides, oxides and other crystals", "design": {"layer": "Li2TeO3"}, "joint": "bilayer Li₂TeO₃", "method": "Two layers in vacuum, at 0 K, with their atoms and lattice relaxed in r²SCAN+rVV10 (PAW, 500 eV, and 700 eV for the lattice). They are also pressed up to 1.2 Å closer and relaxed again, and the lower minimum is kept. Stiffnesses are those between the layers' centres of mass, with each plane of atoms free to move as a whole, and that for shear is the mean of two directions. The parted layers keep the joint's lattice. Where a crystal has two unlike gaps that alternate, only one is calculated. Band gaps are found on a k-mesh, where any spin–orbit shift is r²SCAN's, and any shift to HSE06 is interpolated from a mesh that may be coarser. Energies and forces have no spin–orbit coupling or dipole correction. No other stacking, magnetic order or charge-density wave is sought.", "check_against_measurements": {"summary": "The gap was compared with those of 43 bulk crystals (Crystallography Open Database), 36 of them with halogens outermost. On the 40 that gave a value it was 0.02 Å too wide on average, and 0.11 Å off in a change between two of them, against 1.0 Å for predicting none. Only three had gaps under 2 Å, which came out about 0.16 Å too narrow, and without them the error is 0.09 Å against 0.46. All but one had at most 8 atoms in a layer's cell, as only half of the list does. The comparison leaves out hydroxides, which are unchecked, and five layers with pnictogens outermost that had been compared earlier, one of which was 1.1 Å wider than its bulk crystal. The stiffnesses were compared with 13 crystals' each, nearly all from a bulk crystal's elastic constants or vibrations, which needn't be a bilayer's. A change in the shear stiffness was off by a factor of 2.3, against 2.7 for predicting none, and one in the normal stiffness by a factor of 2.6, which is no better than predicting none. Without that same pnictogen the factors are 1.5 and 1.9. The work of separation is unchecked.", "properties": {"gap between the layers": {"bar": "met", "least_change_taken_as_resolved": "0.35 Å"}}, "failed": {"normal stiffness": "an error in a change of 0.96 in the logarithm, against a bar of 0.25 and 0.88 for predicting no change"}}, "start": "The layers began as they lie in a library's structure of the crystal, in space group 15, which a learned potential had relaxed. Their gap began at 2.48 Å. Once relaxed, they were pressed 0.9 Å closer and relaxed again, which led to the same energy, within 0.002 J/m².", "spins": "The calculation has no spin polarisation.", "k_mesh": [12, 12], "values": {"normal_stiffness_GPa_per_nm": 48.5, "breathing_mode_per_cm": 32.3, "breathing_mode_share_of_rigid_motion": 0.94, "shear_stiffness_GPa_per_nm": 40.9, "shear_modes_per_cm": [28.5, 29.7], "gap_between_outermost_nuclei_angstrom": 2.315, "nearest_atoms": "O–Te", "nearest_distance_angstrom": 3.29, "work_of_separation_J_per_m2": 0.281, "rigid_pull_angstrom_and_J_per_m2": [[-0.3595, 0.0484], [-0.1795, 0.0101], [0.0005, 0.0], [0.1805, 0.0072], [0.3605, 0.0244], [0.5405, 0.0468], [0.7205, 0.0712], [0.9005, 0.0956], [1.0805, 0.1188]], "one_layer_as_it_lies_in_the_joint": {"method": "HSE06 plus r²SCAN's spin–orbit shift", "band_gap_eV": 5.3}, "bilayer": {"method": "HSE06 plus r²SCAN's spin–orbit shift", "band_gap_eV": 4.84}}, "structure_before_relaxing": {"lattice_angstrom": [[5.1482, 0.0, 0.0], [-2.5741, 4.8518, 0.0], [0.0, 0.0, 25.92]], "symbols": ["Li", "Te", "O", "Li", "O", "Li", "O", "Li", "O", "Te", "O", "O", "Li", "O", "O", "Li", "O", "Te", "O", "Li", "Li", "O", "Te", "O"], "positions_angstrom": [[-1.278, 2.432, 8.618], [1.347, 3.963, 7.386], [-1.225, 2.512, 10.628], [1.936, 2.432, 10.491], [1.883, 2.512, 8.48], [4.505, 0.644, 10.459], [4.469, 0.566, 8.461], [1.301, 0.644, 8.649], [-0.51, 3.977, 7.706], [-0.688, 3.963, 11.722], [1.168, 3.977, 11.402], [1.338, 0.566, 10.647], [0.021, 2.42, 17.302], [2.007, 2.34, 17.44], [-0.578, 4.286, 17.459], [2.589, 4.208, 17.271], [4.4, 0.875, 18.214], [2.544, 0.889, 18.534], [-0.033, 2.34, 15.292], [1.954, 2.42, 15.429], [-0.615, 4.208, 15.461], [2.553, 4.286, 15.273], [4.579, 0.889, 14.198], [2.723, 0.875, 14.518]], "layer": [0, 0, 0, 0, 0, 0, 0, 0, 0, 0, 0, 0, 1, 1, 1, 1, 1, 1, 1, 1, 1, 1, 1, 1]}, "structure": {"lattice_angstrom": [[5.0355, -0.0043, 0.0], [-2.5218, 4.7355, 0.0], [0.0, 0.0, 25.92]], "symbols": ["Li", "Te", "O", "Li", "O", "Li", "O", "Li", "O", "Te", "O", "O", "Li", "O", "O", "Li", "O", "Te", "O", "Li", "Li", "O", "Te", "O"], "positions_angstrom": [[-1.262, 2.336, 8.726], [1.291, 3.821, 7.46], [-1.21, 2.409, 10.694], [1.869, 2.333, 10.549], [1.828, 2.411, 8.554], [4.387, 0.579, 10.515], [4.353, 0.506, 8.537], [1.262, 0.584, 8.728], [-0.531, 3.828, 7.806], [-0.699, 3.824, 11.802], [1.139, 3.837, 11.495], [1.301, 0.507, 10.71], [0.028, 2.398, 17.194], [1.973, 2.319, 17.366], [-0.552, 4.224, 17.382], [2.539, 4.146, 17.191], [4.332, 0.902, 18.114], [2.51, 0.909, 18.46], [-0.024, 2.325, 15.225], [1.932, 2.397, 15.371], [-0.586, 4.151, 15.405], [2.5, 4.223, 15.21], [4.5, 0.906, 14.117], [2.662, 0.894, 14.425]], "layer": [0, 0, 0, 0, 0, 0, 0, 0, 0, 0, 0, 0, 1, 1, 1, 1, 1, 1, 1, 1, 1, 1, 1, 1]}, "run_times": ["r²SCAN+rVV10 relaxation of the lattice in the DFT code, 2 runs (24 atoms): 379 to 471 s each on 16 vCPUs (AMD EPYC).", "r²SCAN+rVV10 relaxation, 3 runs (12 to 24 atoms): 92 to 178 s each on 16 vCPUs (AMD EPYC).", "r²SCAN+rVV10 single points, 15 runs (24 atoms): 102 to 1,258 s each on 16 vCPUs (AMD EPYC, Intel Xeon).", "r²SCAN+rVV10 band edges, 4 runs (12 to 24 atoms): 14 to 32 s each on 16 vCPUs (AMD EPYC, Intel Xeon).", "r²SCAN spin–orbit band edges (12 atoms): 104 s on 16 vCPUs (AMD EPYC).", "HSE06 band edges, 2 runs (12 to 24 atoms): 211 to 609 s each on 16 vCPUs (AMD EPYC).", "r²SCAN spin–orbit band edges (24 atoms): 109 s on 60 vCPUs (AMD EPYC)."]}